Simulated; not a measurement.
{"formula": "Mg2Ir2Al3", "space_group": "C2/m", "property": "plasma frequency and Fermi velocity", "method": {"name": "r²SCAN", "program": "The DFT code and BoltzTraP2 26.3.1", "known_error": "In our tests on 28 metals, its plasma frequencies missed the measured ones by 13% in the median and were mostly too high, most of all in the magnets Fe and FeSn, at 1.7 and 2.6 times the measured."}, "notes": ["BoltzTraP2 interpolated the bands from 1251 irreducible k-points. The sums over the Fermi surface are at 300 K, without spin–orbit coupling. The plasma frequency is Drude's, unscreened. All electrons are taken to have one mean free path λ, which isn't calculated. Correlations that make electrons heavier are left out."], "structure": {"cell": {"a": 9.58, "b": 3.889, "c": 6.948, "beta": 113.18}, "sites": [["Mg", "4i", 0.348, 0, 0.1971], ["Ir", "4i", 0.3629, 0, 0.7914], ["Al", "2a", 0, 0, 0], ["Al", "4i", 0.1406, 0, 0.4439]], "relaxed_in": "r²SCAN", "starting_structure": "a calculated one from the Alexandria database"}, "values": {"plasma_frequency_eV": 4.57, "rms_fermi_velocity_1e5_m_per_s": 6.01, "resistivity_times_mean_free_path_1e-16_ohm_m2": 15.0, "lowest_plasma_frequency_eV": 3.48, "highest_plasma_frequency_eV": 5.39, "resistivity_times_mean_free_path_along_best_axis_1e-16_ohm_m2": 12.0, "resistivity_times_mean_free_path_along_worst_axis_1e-16_ohm_m2": 23.2}, "ground_state": {"method": "r²SCAN", "program": "dft", "energy_above_hull_meV_per_atom": 53, "magnetic_order": "none"}, "notes_on_the_results": {"notes": ["The plasma frequency is 5.39 eV along b, 4.63 at 3° from the normal to the ab plane and 3.48 at 3° from a, with a root mean square of 4.57. On their own k-mesh, these sums have 0.38 states per eV and atom at the Fermi level.", "The resistivity times λ is 12.0 × 10⁻¹⁶ Ω m² along b, 13.5 at 6° from the normal to the ab plane and 23.2 at 6° from a, with a harmonic mean of 15.0."]}, "run_times": {"this_property": ["r²SCAN single point with band energies, 5 runs (7 atoms, 400 k-points): from 8 s (bands at 205 k-points) to 9 s (bands at 1,251 k-points) on 16 vCPUs (AMD EPYC), summing to 42 s.", "BoltzTraP2, band interpolation and Boltzmann transport, 3 runs (7 atoms, 4 bands): from 6 s (205 irreducible k-points) to 12 s (1,251 irreducible k-points) on 4 vCPUs (AMD EPYC), summing to 25 s.", "Together these used 13 vCPU-minutes."]}}